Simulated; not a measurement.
{"formula": "Y2CoSb", "space_group": "P2_1/m", "property": "orbital make-up of the electronic states", "method": {"name": "r²SCAN, with Löwdin's projections of the states", "program": "our DFT code", "known_error": "In our tests on 61 crystals, our DFT code and VASP agreed within 0.05 eV on a centre and 1 point on a share nine times in ten, but another choice of orbitals often changes a share by 10 to 60% of itself, and typically moves a centre by 0.1 eV, or by 0.3 for an early metal's d and 0.7 for a metal's p."}, "notes": ["Our DFT code projects the states on free atoms' orbitals, made orthogonal by Löwdin's method, and our own script averages over energy, so counts and shares are approximate.", "A shell's centre is the mean energy of the middle 80% of its filled states, over all its element's atoms, and its marks are the means around their 10% and 90% points. Its count includes its share of the bonds, so a formally empty shell has one too.", "Energies are from the Fermi level, and states are counted down to −12 eV, or −17 for Y 4d, Sb 5s and Sb 5p. A shell may have gaps between its marks, so its centre is a mean and needn't be a level. Weight in a distant band can pull a mark far out, and the centre too.", "Densities of states are of both spins, and are converged to about 5%, except beside narrow peaks and in dips. Those at the Fermi level are averaged over about 0.1 eV, so beside a steep edge they take in its tail.", "The rest of the states lies in shells that aren't named, such as most elements' outer s, or in no orbital, as between the atoms. Most metals' empty p shells aren't projected on, so their neighbours' counts and shares take in part of that weight.", "The d shell of Y is wide enough to take in part of the neighbours' states, so its weight in the filled states and at the Fermi level can be too high.", "These states are calculated without spin–orbit coupling, which would split Sb 5p.", "The remaining notes are on the crystal's structure and ground state.", "r²SCAN puts the magnetic metals Cr, Fe and Co too low in energy beside many of their compounds, so one that has been made can seem unstable, most of all where that element is among its competing phases.", "r²SCAN can give a metal moments that are too large, or that the real one lacks, and can choose the wrong order."], "values": {"filled_shells": {"Y 4d": {"electrons_per_atom": 2.1, "centre_eV": -1.9, "lower_mark_eV": -5.5, "upper_mark_eV": -0.4}, "Co 3d": {"electrons_per_atom": 7.8, "centre_eV": -2.05, "lower_mark_eV": -3.3, "upper_mark_eV": -0.9}, "Sb 5s": {"electrons_per_atom": 1.5, "centre_eV": -9.95, "lower_mark_eV": -10.4, "upper_mark_eV": -7.4}, "Sb 5p": {"electrons_per_atom": 3.9, "centre_eV": -3.14, "lower_mark_eV": -4.7, "upper_mark_eV": -1.1}}, "states_at_the_fermi_level_per_eV_per_atom": 0.58, "mean_states_per_eV_per_atom_in_ranges_from_the_fermi_level": {"−1.5 to 0 eV": 0.99, "−0.3 to 0 eV": 0.44, "0 to 0.3 eV": 0.54, "0 to 1.5 eV": 0.73}, "shares_at_the_fermi_level_percent": {"Y 4d": 57, "Co 3d": 26, "Sb 5p": 4, "Sb 5s": 1, "the rest": 12}, "states_at_the_fermi_level_per_eV_per_atom_of_its_element": {"Y 4d": 0.66, "Co 3d": 0.61, "Sb 5s": 0.015, "Sb 5p": 0.099}}, "structure": {"cell": {"a": 6.025, "b": 4.07, "c": 8.415, "beta": 109.21}, "sites": [["Y", "2e", 0.1793, 0.25, 0.4095], ["Y", "2e", 0.738, 0.25, 0.9475], ["Co", "2e", 0.13, 0.25, 0.7856], ["Sb", "2e", 0.6253, 0.25, 0.2901]], "relaxed_in": "r²SCAN", "starting_structure": "a calculated one from the Alexandria database"}, "ground_state": {"method": "r²SCAN", "program": "our DFT code", "energy_above_hull_meV_per_atom": 126, "magnetic_order": "antiferromagnetic"}, "notes_on_the_results": {"notes": ["Within 1.5 eV of the Fermi level the density of states, per eV and atom and averaged over about 0.1 eV, is highest (1.73) at −1.10 eV. It stays above half of that from −2.12 to −0.78 eV, which reaches beyond those 1.5 eV. Within 1.5 eV of the Fermi level it is lowest (0.39) at −0.15 eV."]}, "run_times": {"this_property": ["Our DFT code, r²SCAN single point with density of states (16 atoms, 180 k-points, 768-point k-mesh for the density of states, spin-polarised): 3.2 min on 16 vCPUs (Intel Xeon)."]}}